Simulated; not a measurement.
{"series": "Crystals in Pm-3m with 1 Nb and 3 X in the primitive cell: Hall coefficients", "what_changes": "the element X, and at times its site or the structure's type", "about": "These values are gathered from the members' own records, and the series may have further members that aren't given here. A pair of members is compared in the methods that have both. The methods disagree on it if two put it in opposite orders, each by more than any stated margin, and it's otherwise too close to tell if one is within that margin. Signs are counted likewise. A percentage is null where the mean size is within the margin. Agreement between methods doesn't show that they're right.", "quantities": [{"quantity": "the mean weak-field Hall coefficient at 295 K, for equal mean free paths, in 1e-10 m³/C", "methods_and_checks": ["Plane-wave PAW DFT, on perfect crystals at zero pressure, some of which may really be disordered, or stable only at another pressure or temperature. The main method is r²SCAN. Every method takes the main one's 0 K lattice. The transport is semiclassical, and the scattering isn't calculated: all states are assumed to have equal paths. The mean is a third of the Hall tensor's trace, and is negative for electrons. Our Hall coefficients missed their lab check, which was fixed beforehand for equal paths. In 15 nonmagnetic compounds at room temperature, two of them silicides and none an aluminide, the main method's differed from the measured ones by a median 59%, with one sign wrong, and 5 of 14 elements' signs were wrong too. For equal times the compounds' differed by 57%, with no sign wrong. With the phonons' own scattering they differed by 39%, with no sign wrong, in the 14 that gave a value. Most of the measurements are of films or were read off figures, and three doubtful ones were left out. Other studies of three of our worst misses, which we looked for only afterwards, differ from those used by up to tenfold and lie nearer to ours, so these figures may overstate our errors up to twofold."], "members": [{"member": "NbZn3 (Pm-3m)", "note": "The mean Hall coefficient's sign depends on the scattering: r²SCAN's for equal paths is the opposite of that for equal times, and so may be wrong. In r²SCAN its bands' parts of the mean Hall coefficient for equal paths nearly cancel, so unequal scattering could change even its sign.", "r²SCAN": 0.68, "PBEsol": 0.524, "LAK": 0.805, "HSE06": 0.668, "r²SCAN with spin–orbit coupling": 0.672}, {"member": "NbRu3 (Pm-3m)", "note": "In HSE06 the program warned of a possible lower state, with a gap or unpaired spins, though true metals can get that warning too. None was searched for.", "r²SCAN": 0.779, "PBEsol": 0.799, "LAK": 0.764, "HSE06": 0.74, "r²SCAN with spin–orbit coupling": 0.791}, {"member": "NbRh3 (Pm-3m)", "note": "In HSE06 the program warned of a possible lower state, with a gap or unpaired spins, though true metals can get that warning too. None was searched for. In r²SCAN its bands' parts of the mean Hall coefficient for equal paths nearly cancel, so unequal scattering could change even its sign.", "r²SCAN": 0.959, "PBEsol": 0.955, "LAK": 0.963, "HSE06": 1.1, "r²SCAN with spin–orbit coupling": 0.964}, {"member": "NbIr3 (Pm-3m)", "note": "In r²SCAN its bands' parts of the mean Hall coefficient for equal paths nearly cancel, so unequal scattering could change even its sign.", "r²SCAN": 0.733, "PBEsol": 1.03, "LAK": 0.444, "HSE06": 0.55, "r²SCAN with spin–orbit coupling": 0.686}], "agreement": {"margin": 0.05, "all methods": {"on_each_member's_sign": {"agree": 4, "disagree": 0}, "on_each_pair's_order": {"agree": 2, "disagree": 3, "too_close_to_tell": 1}}, "PBEsol against r²SCAN": {"on_each_member's_sign": {"agree": 4, "disagree": 0}, "on_each_pair's_order": {"agree": 4, "disagree": 1, "too_close_to_tell": 1}, "mean_difference": 0.0393, "mean_absolute_difference_as_percent_of_the_mean_size": 15.1, "mean_absolute_difference_in_changes_between_members_as_percent_of_their_mean_size": 156.6}, "LAK against r²SCAN": {"on_each_member's_sign": {"agree": 4, "disagree": 0}, "on_each_pair's_order": {"agree": 3, "disagree": 1, "too_close_to_tell": 2}, "mean_difference": -0.0437, "mean_absolute_difference_as_percent_of_the_mean_size": 13.7, "mean_absolute_difference_in_changes_between_members_as_percent_of_their_mean_size": 142.8}, "HSE06 against r²SCAN": {"on_each_member's_sign": {"agree": 4, "disagree": 0}, "on_each_pair's_order": {"agree": 4, "disagree": 1, "too_close_to_tell": 1}, "mean_difference": -0.0232, "mean_absolute_difference_as_percent_of_the_mean_size": 11.9, "mean_absolute_difference_in_changes_between_members_as_percent_of_their_mean_size": 113.1}, "r²SCAN with spin–orbit coupling against r²SCAN": {"on_each_member's_sign": {"agree": 4, "disagree": 0}, "on_each_pair's_order": {"agree": 4, "disagree": 0, "too_close_to_tell": 2}, "mean_difference": -0.0095, "mean_absolute_difference_as_percent_of_the_mean_size": 2.3, "mean_absolute_difference_in_changes_between_members_as_percent_of_their_mean_size": 21.5}}}, {"quantity": "the mean weak-field Hall coefficient at 295 K, for equal relaxation times, in 1e-10 m³/C", "methods_and_checks": ["Plane-wave PAW DFT, on perfect crystals at zero pressure, some of which may really be disordered, or stable only at another pressure or temperature. The main method is r²SCAN. Every method takes the main one's 0 K lattice. The transport is semiclassical, and the scattering isn't calculated: all states are assumed to have equal times. The mean is a third of the Hall tensor's trace, and is negative for electrons. Our Hall coefficients missed their lab check, which was fixed beforehand for equal paths. In 15 nonmagnetic compounds at room temperature, two of them silicides and none an aluminide, the main method's differed from the measured ones by a median 59%, with one sign wrong, and 5 of 14 elements' signs were wrong too. For equal times the compounds' differed by 57%, with no sign wrong. With the phonons' own scattering they differed by 39%, with no sign wrong, in the 14 that gave a value. Most of the measurements are of films or were read off figures, and three doubtful ones were left out. Other studies of three of our worst misses, which we looked for only afterwards, differ from those used by up to tenfold and lie nearer to ours, so these figures may overstate our errors up to twofold."], "members": [{"member": "NbZn3 (Pm-3m)", "note": "The mean Hall coefficient's sign depends on the scattering: r²SCAN's for equal paths is the opposite of that for equal times, and so may be wrong. In r²SCAN its bands' parts of the mean Hall coefficient for equal paths nearly cancel, so unequal scattering could change even its sign.", "r²SCAN": -2.31, "PBEsol": -2.32, "LAK": -2.27, "HSE06": -2.0, "r²SCAN with spin–orbit coupling": -2.35}, {"member": "NbRu3 (Pm-3m)", "note": "In HSE06 the program warned of a possible lower state, with a gap or unpaired spins, though true metals can get that warning too. None was searched for.", "r²SCAN": 1.44, "PBEsol": 1.49, "LAK": 1.4, "HSE06": 1.25, "r²SCAN with spin–orbit coupling": 1.42}, {"member": "NbRh3 (Pm-3m)", "note": "In HSE06 the program warned of a possible lower state, with a gap or unpaired spins, though true metals can get that warning too. None was searched for. In r²SCAN its bands' parts of the mean Hall coefficient for equal paths nearly cancel, so unequal scattering could change even its sign.", "r²SCAN": 2.79, "PBEsol": 2.61, "LAK": 2.92, "HSE06": 3.12, "r²SCAN with spin–orbit coupling": 2.8}, {"member": "NbIr3 (Pm-3m)", "note": "In r²SCAN its bands' parts of the mean Hall coefficient for equal paths nearly cancel, so unequal scattering could change even its sign.", "r²SCAN": 3.28, "PBEsol": 3.0, "LAK": 3.4, "HSE06": 3.76, "r²SCAN with spin–orbit coupling": 3.28}], "agreement": {"margin": 0.05, "all methods": {"on_each_member's_sign": {"agree": 4, "disagree": 0}, "on_each_pair's_order": {"agree": 6, "disagree": 0}}, "PBEsol against r²SCAN": {"on_each_member's_sign": {"agree": 4, "disagree": 0}, "on_each_pair's_order": {"agree": 6, "disagree": 0}, "mean_difference": -0.105, "mean_absolute_difference_as_percent_of_the_mean_size": 5.3, "mean_absolute_difference_in_changes_between_members_as_percent_of_their_mean_size": 6.4}, "LAK against r²SCAN": {"on_each_member's_sign": {"agree": 4, "disagree": 0}, "on_each_pair's_order": {"agree": 6, "disagree": 0}, "mean_difference": 0.0625, "mean_absolute_difference_as_percent_of_the_mean_size": 3.4, "mean_absolute_difference_in_changes_between_members_as_percent_of_their_mean_size": 3.3}, "HSE06 against r²SCAN": {"on_each_member's_sign": {"agree": 4, "disagree": 0}, "on_each_pair's_order": {"agree": 6, "disagree": 0}, "mean_difference": 0.233, "mean_absolute_difference_as_percent_of_the_mean_size": 13.3, "mean_absolute_difference_in_changes_between_members_as_percent_of_their_mean_size": 11.2}, "r²SCAN with spin–orbit coupling against r²SCAN": {"on_each_member's_sign": {"agree": 4, "disagree": 0}, "on_each_pair's_order": {"agree": 6, "disagree": 0}, "mean_difference": -0.0125, "mean_absolute_difference_as_percent_of_the_mean_size": 0.7, "mean_absolute_difference_in_changes_between_members_as_percent_of_their_mean_size": 0.9}}}, {"quantity": "the mean weak-field Hall coefficient at 295 K, for the phonons' own scattering, in 1e-10 m³/C", "methods_and_checks": ["Plane-wave PAW DFT, on perfect crystals at zero pressure, some of which may really be disordered, or stable only at another pressure or temperature. The main method is r²SCAN. The linearised Boltzmann equation was solved at 295 K, at each functional's own 0 K lattice and without spin–orbit coupling, with harmonic phonons and their couplings from density-functional perturbation theory. It leaves out thermal expansion, anharmonicity, defects and all other scattering. The mean is a third of the Hall tensor's trace, and is negative for electrons. Our Hall coefficients missed their lab check, which was fixed beforehand for equal paths. In 15 nonmagnetic compounds at room temperature, two of them silicides and none an aluminide, the main method's differed from the measured ones by a median 59%, with one sign wrong, and 5 of 14 elements' signs were wrong too. For equal times the compounds' differed by 57%, with no sign wrong. With the phonons' own scattering they differed by 39%, with no sign wrong, in the 14 that gave a value. Most of the measurements are of films or were read off figures, and three doubtful ones were left out. Other studies of three of our worst misses, which we looked for only afterwards, differ from those used by up to tenfold and lie nearer to ours, so these figures may overstate our errors up to twofold."], "members": [{"member": "NbZn3 (Pm-3m)", "note": "In r²SCAN, PBEsol and RPBE the program puts the Hall tensor's numerical error at over 5%.", "r²SCAN": 0.165, "PBEsol": -0.019, "RPBE": 0.063}, {"member": "NbRu3 (Pm-3m)", "note": "In HSE06 the program warned of a possible lower state, with a gap or unpaired spins, though true metals can get that warning too. None was searched for.", "r²SCAN": 2.08, "PBEsol": 2.05, "RPBE": 2.19}, {"member": "NbRh3 (Pm-3m)", "note": "In HSE06 the program warned of a possible lower state, with a gap or unpaired spins, though true metals can get that warning too. None was searched for.", "r²SCAN": 3.82, "PBEsol": 3.54, "RPBE": 3.75}, {"member": "NbIr3 (Pm-3m)", "r²SCAN": 5.98, "PBEsol": 5.46, "RPBE": 5.87}], "agreement": {"margin": 0.05, "all methods": {"on_each_member's_sign": {"agree": 3, "disagree": 0, "too_close_to_tell": 1}, "on_each_pair's_order": {"agree": 6, "disagree": 0}}, "PBEsol against r²SCAN": {"on_each_member's_sign": {"agree": 3, "disagree": 0, "too_close_to_tell": 1}, "on_each_pair's_order": {"agree": 6, "disagree": 0}, "mean_difference": -0.254, "mean_absolute_difference_as_percent_of_the_mean_size": 8.4, "mean_absolute_difference_in_changes_between_members_as_percent_of_their_mean_size": 8.2}, "RPBE against r²SCAN": {"on_each_member's_sign": {"agree": 4, "disagree": 0}, "on_each_pair's_order": {"agree": 6, "disagree": 0}, "mean_difference": -0.043, "mean_absolute_difference_as_percent_of_the_mean_size": 3.3, "mean_absolute_difference_in_changes_between_members_as_percent_of_their_mean_size": 3.6}}}, {"quantity": "the transverse magnetoresistance at 295 K, in 10 T and for a path of 10 nm, in %", "methods_and_checks": ["Plane-wave PAW DFT, on perfect crystals at zero pressure, some of which may really be disordered, or stable only at another pressure or temperature. The main method is r²SCAN. Every method takes the main one's 0 K lattice. The transport is semiclassical, and the scattering isn't calculated: all states are assumed to have equal paths. It's a mean over three axes at right angles, and has no lab check."], "members": [{"member": "NbZn3 (Pm-3m)", "r²SCAN": 0.63, "PBEsol": 0.58, "LAK": 0.68, "HSE06": 0.57, "r²SCAN with spin–orbit coupling": 0.61}, {"member": "NbRu3 (Pm-3m)", "note": "In HSE06 the program warned of a possible lower state, with a gap or unpaired spins, though true metals can get that warning too. None was searched for.", "r²SCAN": 0.96, "PBEsol": 1.0, "LAK": 0.81, "HSE06": 0.66, "r²SCAN with spin–orbit coupling": 0.72}, {"member": "NbRh3 (Pm-3m)", "note": "In HSE06 the program warned of a possible lower state, with a gap or unpaired spins, though true metals can get that warning too. None was searched for.", "r²SCAN": 0.31, "PBEsol": 0.33, "LAK": 0.3, "HSE06": 0.28, "r²SCAN with spin–orbit coupling": 0.29}, {"member": "NbIr3 (Pm-3m)", "r²SCAN": 0.41, "PBEsol": 0.51, "LAK": 0.37, "HSE06": 0.4, "r²SCAN with spin–orbit coupling": 0.38}], "agreement": {"margin": 0.01, "all methods": {"on_each_member's_sign": {"agree": 4, "disagree": 0}, "on_each_pair's_order": {"agree": 6, "disagree": 0}}, "PBEsol against r²SCAN": {"on_each_member's_sign": {"agree": 4, "disagree": 0}, "on_each_pair's_order": {"agree": 6, "disagree": 0}, "mean_difference": 0.0275, "mean_absolute_difference_as_percent_of_the_mean_size": 9.1, "mean_absolute_difference_in_changes_between_members_as_percent_of_their_mean_size": 21.7}, "LAK against r²SCAN": {"on_each_member's_sign": {"agree": 4, "disagree": 0}, "on_each_pair's_order": {"agree": 6, "disagree": 0}, "mean_difference": -0.0375, "mean_absolute_difference_as_percent_of_the_mean_size": 10.8, "mean_absolute_difference_in_changes_between_members_as_percent_of_their_mean_size": 29.0}, "HSE06 against r²SCAN": {"on_each_member's_sign": {"agree": 4, "disagree": 0}, "on_each_pair's_order": {"agree": 6, "disagree": 0}, "mean_difference": -0.1, "mean_absolute_difference_as_percent_of_the_mean_size": 17.3, "mean_absolute_difference_in_changes_between_members_as_percent_of_their_mean_size": 41.5}, "r²SCAN with spin–orbit coupling against r²SCAN": {"on_each_member's_sign": {"agree": 4, "disagree": 0}, "on_each_pair's_order": {"agree": 6, "disagree": 0}, "mean_difference": -0.0775, "mean_absolute_difference_as_percent_of_the_mean_size": 13.4, "mean_absolute_difference_in_changes_between_members_as_percent_of_their_mean_size": 30.9}}}]}